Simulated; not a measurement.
{"formula": "Ca2Ru2GeSi", "space_group": "P4mm", "property": "Mössbauer parameters", "of": {"nucleus": "99Ru"}, "method": {"name": "r²SCAN", "program": "dft", "known_error": "In our tests its isomer shifts missed 11 measured ones by 0.06 mm/s on average, of a range of 1.9."}, "notes": ["The parameters are for atoms at rest. Velocities are for the γ ray of 89.4 keV. The coupling is eQVzz, for the excited level's tabulated quadrupole moment Q of +231 mb (Stone, IAEA, INDC(NDS)-0833, 2021).", "The isomer shift is against Ru metal, from the density at the nucleus by a straight line that is fitted to the measured shifts of 11 sites. Four of those are complex ions, which we calculated in salts of our own choice. We haven't compared this nucleus's calculated couplings with measured ones."], "structure": {"cell": {"a": 4.282, "c": 6.645}, "sites": [["Ca", "1a", 0, 0, 0], ["Ca", "1b", 0.5, 0.5, 0.3661], ["Ru", "2c", 0.5, 0, 0.6868], ["Ge", "1a", 0, 0, 0.4971], ["Si", "1b", 0.5, 0.5, 0.8485]], "relaxed_in": "r²SCAN", "starting_structure": "a calculated one from the Open Quantum Materials Database"}, "values": {"sites": {"Ru": {"isomer_shift_mm_per_s": -0.39, "quadrupole_coupling_mm_per_s": 0.7, "Vzz_1e21_V_per_m2": 9.08, "asymmetry": 0.16, "Vzz_axis": "along c"}}}, "ground_state": {"method": "r²SCAN", "program": "dft", "energy_above_hull_meV_per_atom": 0, "magnetic_order": "none"}, "notes_on_the_results": {"notes": ["By Löwdin's projections, Ru's d orbitals hold 7.59 electrons, and dxy + dx²−y² − (dxz + dyz)/2 − dz² is −0.27, with z along the axis of Vzz. These counts move charge from anions to cations, so they compare only between sites with like neighbours, and to about 0.03 electron. A positive imbalance makes Vzz more positive, but uneven p orbitals, which aren't counted, often outweigh it."]}, "run_times": {"this_property": ["r²SCAN single point with electric field gradients (6 atoms, 3,136 k-points): 20 s on 16 vCPUs (AMD EPYC).", "r²SCAN single point with electric field gradients (6 atoms, 1,536 k-points): 29 s on 4 vCPUs (AMD EPYC).", "r²SCAN single point (6 atoms, 720 k-points): 22 s on 4 vCPUs (AMD EPYC).", "Together these used 8.7 vCPU-minutes."]}}